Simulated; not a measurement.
{"formula": "NbSe2Cl2", "space_group": "P-1", "property": "band gap under pressure", "method": {"name": "r²SCAN+rVV10, from cells of slightly less and more volume with the shape and atoms relaxed, at 0 K", "program": "dft", "known_error": "In our tests of r²SCAN on nine mostly stiff crystals without moments, the gap's dE/d ln V was on average 1.0 eV from the measured one and its dE/dP 7 meV per GPa, though a soft crystal's error per GPa can be many times that."}, "notes": ["Its molecules, chains or layers are only weakly bound to one another, so the modulus, and any slope per GPa, is rough.", "The remaining notes are on the crystal's structure and ground state.", "The gap in r²SCAN+rVV10 is typically 20 to 30% too narrow, by our tests."], "structure": {"cell": {"a": 6.346, "b": 6.54, "c": 7.294, "alpha": 66.94, "beta": 68.6, "gamma": 60.99}, "sites": [["Nb", "2i", 0.128, 0.2427, -0.0001], ["Se", "2i", 0.0837, 0.6048, 0.6672], ["Se", "2i", 0.2684, 0.4539, 0.1455], ["Cl", "2i", 0.1594, 0.9871, 0.7836], ["Cl", "2i", 0.4229, 0.8534, 0.2175]], "relaxed_in": "r²SCAN+rVV10", "starting_structure": "a measured one from the Crystallography Open Database"}, "values": {"gap_slope_with_pressure_meV_per_GPa": -68.8, "gap_slope_with_log_volume_eV": 1.6, "least_direct_gap_slope_with_log_volume_eV": 1.75, "hydrostatic_bulk_modulus_GPa": 23.3}, "ground_state": {"method": "r²SCAN+rVV10", "program": "dft", "energy_above_hull_meV_per_atom": 0, "band_gap_eV": 1.17, "magnetic_order": "none"}, "notes_on_the_results": {"notes": ["With 2% less and more volume (steps of 0.02 in ln V), and the shape and atoms relaxed, the pressure changes by +0.52 and −0.41 GPa, which is a bulk modulus of 23.3 GPa. Each 1% of volume changes a by 0.17%, b by 0.10% and c by 0.70%, and the angles too.", "The r²SCAN+rVV10 gap changes by −34 meV when squeezed and by +30 meV when stretched, so dE/d ln V is 1.60 eV and dE/dP is −68.8 meV per GPa.", "The least direct gap changes by −37 meV when squeezed and by +33 meV when stretched, so its dE/d ln V is 1.75 eV and its dE/dP is −75.1 meV per GPa."]}, "run_times": {"this_property": ["r²SCAN+rVV10 relaxation in a fixed cell, 11 runs (10 atoms, 180 k-points): from 12 s (1 step) to 30 s (5 steps) on 16 vCPUs, summing to 4.5 min.", "r²SCAN+rVV10 single point with band energies, 3 runs (10 atoms, 48 k-points, bands at 72 k-points): 7 to 9 s each on 16 vCPUs (AMD EPYC), summing to 23 s.", "Together these used 78 vCPU-minutes."]}}